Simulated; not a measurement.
{"formula": "NbP2", "space_group": "C2/m", "property": "optical response and colour of a metal", "method": {"name": "r²SCAN", "program": "dft", "known_error": "In our tests on 21 metals, its reflectance near 633 nm missed the measured one by 4 percentage points in the median, but by 19 to 28 in copper, TiN and AuAl₂, and in an earlier test by 38 in VN."}, "notes": ["The spectrum is that of independent particles, without local fields or spin–orbit coupling. The free electrons' damping isn't calculated, but taken as 0.1 eV. The transitions between bands are smeared by 0.1 eV, and their lifetimes, which would smooth peaks and dips, are left out.", "A reflectance is a flat surface's at normal incidence, and the colour is that of its mirror reflection in daylight. They and ε are means over polarisations. The film is free-standing and has that mean ε, and the sunlight is AM1.5G. The sphere is far smaller than the wavelength, and a value for a range is a mean over photon energy."], "structure": {"cell": {"a": 8.873, "b": 3.294, "c": 7.558, "beta": 119.05}, "sites": [["Nb", "4i", 0.1598, 0, 0.2007], ["P", "4i", 0.1333, 0, 0.5265], ["P", "4i", 0.4032, 0, 0.0988]], "relaxed_in": "r²SCAN", "starting_structure": "a calculated one from the Materials Project"}, "values": {"unscreened_plasma_energy_of_free_electrons_eV": null, "polarisation_of_plasmon_and_onset": "none, as they are those of the mean ε", "lowest_plasmon_eV": null, "interband_onset_eV": null, "reflectance_percent": {"450 nm": 46, "550 nm": 47, "633 nm": 48, "650 nm": 47}, "permittivity_at_633_nm": {"ε1": 19, "ε2": 17}, "interband_ε2": {"0.5 eV": 16, "0.75 eV": 15, "1 eV": 14, "1.25 eV": 13, "1.5 eV": 13, "2 eV": 17, "3 eV": 17, "5 eV": 19}, "colour_CIELAB": {"L*": 74, "a*": 0, "b*": 1, "C*": 1}, "sunlight_absorbed_by_an_opaque_piece_percent": 53, "daylight_through_a_10_nm_film_percent": 22, "width_of_hyperbolic_range_eV": 0.0, "absorption_of_a_small_sphere_in_water_um2_per_um3": {"400 to 700 nm": 7.2, "700 to 1350 nm": 2.6}, "mean_interband_ε2_from_800_to_2500_nm": 14}, "ground_state": {"method": "r²SCAN", "program": "dft", "energy_above_hull_meV_per_atom": 0, "magnetic_order": "none"}, "notes_on_the_results": {"notes": ["In this method it is a semimetal, whose few free carriers depend on how the Fermi level is smeared. Their plasma energy comes out about 1.1 eV (1.5 perpendicular to the ab plane, 0.9 along b and 0.7 along a), which is too rough to count as a value, and the plasmon gets none either.", "Up to 8 eV, the mean ε₂ of the transitions between bands has a local peak of 22 at 4.3 eV. It is already over 1 at 0.3 eV, the lowest energy that is looked at, so no onset is given.", "The absorption of a small sphere of it in water has no strong, clear peak between 0.5 and 5 eV, but rises to 28 μm² per μm³ by 5 eV. The sphere's plasmon needs ε₁ near −3.5 and a small ε₂.", "From 4.50 eV to 5.46 eV, ε₁ is negative for one polarisation and positive for another. But to count as hyperbolic it has to be larger in size than ε₂ in both, and no such range is 0.05 eV wide. Within that stretch it comes nearest at 4.70 eV, where ε is −2.7 + 22i at 18° from a and 2.5 + 20i at 11° from c."]}, "run_times": {"this_property": ["r²SCAN single point with independent-particle optics (6 atoms, 675 k-points, 40 empty bands): 6.8 min on 4 vCPUs (AMD EPYC)."]}}